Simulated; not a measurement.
{"series": "The ions of PtClₙ(CO)2, in the gas", "what_changes": "the number of Cl ligands, n", "about": "These values are gathered from the members' own records, and the series may have further members that aren't given here. A pair of members is compared in the methods that have both. The methods disagree on it if two put it in opposite orders, each by more than any stated margin, and it's otherwise too close to tell if one is within that margin. Signs are counted likewise. A percentage is null where the mean size is within the margin. Agreement between methods doesn't show that they're right.", "quantities": [{"quantity": "the vertical ionisation energy, in eV", "methods_and_checks": ["Single points in PySCF, in a triple-zeta basis with diffuse functions (quadruple zeta for CCSD(T)), on ωB97X-D3(BJ) structures, with a shared spin–orbit shift and, unless the value is vertical, zero-point energy. A member may never have been made. The check that follows covers only the members that are marked as within it. On 24 measured vertical ionisation energies of transition metals' compounds (d⁰ and d¹⁰ halides and oxides, metallocenes and two carbonyls), ωB97M-V is off by a mean of 0.22 eV (2.3%), which passes the limit of 5% that was set beforehand, as do its trends."], "members": [{"member": "Pt(CO)2", "ωB97M-V": 8.68, "PBE0-D3(BJ)": 8.91, "r²SCAN-D4": 9.14, "B2GP-PLYP-D3(BJ)": 9.07, "CCSD(T)": 9.01}, {"member": "PtCl(CO)2", "ωB97M-V": 8.74, "PBE0-D3(BJ)": 8.77, "r²SCAN-D4": 8.77, "B2GP-PLYP-D3(BJ)": 8.74, "CCSD(T)": 8.67}, {"member": "PtCl2(CO)2", "ωB97M-V": 10.23, "PBE0-D3(BJ)": 10.03, "r²SCAN-D4": 9.91, "B2GP-PLYP-D3(BJ)": 10.15, "CCSD(T)": 10.25}], "agreement": {"margin": 0.05, "all methods": {"on_each_member's_sign": {"agree": 3, "disagree": 0}, "on_each_pair's_order": {"agree": 2, "disagree": 1}}, "PBE0-D3(BJ) against ωB97M-V": {"on_each_member's_sign": {"agree": 3, "disagree": 0}, "on_each_pair's_order": {"agree": 2, "disagree": 1}, "mean_difference": 0.02, "mean_absolute_difference_as_percent_of_the_mean_size": 1.7, "mean_absolute_difference_in_changes_between_members_as_percent_of_their_mean_size": 27.7}, "r²SCAN-D4 against ωB97M-V": {"on_each_member's_sign": {"agree": 3, "disagree": 0}, "on_each_pair's_order": {"agree": 2, "disagree": 1}, "mean_difference": 0.0567, "mean_absolute_difference_as_percent_of_the_mean_size": 2.9, "mean_absolute_difference_in_changes_between_members_as_percent_of_their_mean_size": 50.3}, "B2GP-PLYP-D3(BJ) against ωB97M-V": {"on_each_member's_sign": {"agree": 3, "disagree": 0}, "on_each_pair's_order": {"agree": 2, "disagree": 1}, "mean_difference": 0.103, "mean_absolute_difference_as_percent_of_the_mean_size": 1.7, "mean_absolute_difference_in_changes_between_members_as_percent_of_their_mean_size": 30.3}, "CCSD(T) against ωB97M-V": {"on_each_member's_sign": {"agree": 3, "disagree": 0}, "on_each_pair's_order": {"agree": 2, "disagree": 1}, "mean_difference": 0.0933, "mean_absolute_difference_as_percent_of_the_mean_size": 1.5, "mean_absolute_difference_in_changes_between_members_as_percent_of_their_mean_size": 25.8}}}, {"quantity": "the adiabatic ionisation energy, in eV", "methods_and_checks": ["Single points in PySCF, in a triple-zeta basis with diffuse functions (quadruple zeta for CCSD(T)), on ωB97X-D3(BJ) structures, with a shared spin–orbit shift and, unless the value is vertical, zero-point energy. A member may never have been made. Each ion has the lowest form that any start reached. Other isomers weren't searched for, and may lie lower. The check that follows covers only the members that are marked as within it. On 23 measured adiabatic ionisation energies of transition metals' compounds (small oxides, carbonyls, Cp compounds and three monofluorides), ωB97M-V is off by a mean of 0.22 eV (2.9%), which passes the limit of 5% that was set beforehand, as do its trends."], "members": [{"member": "Pt(CO)2", "note": "It's within the check. ωB97M-V is 0.38 eV from CCSD(T) for this value, so the main value is unsure.", "ωB97M-V": 8.71, "PBE0-D3(BJ)": 9.01, "r²SCAN-D4": 9.3, "B2GP-PLYP-D3(BJ)": 9.17, "CCSD(T)": 9.09}, {"member": "PtCl(CO)2", "ωB97M-V": 8.43, "PBE0-D3(BJ)": 8.45, "r²SCAN-D4": 8.51, "B2GP-PLYP-D3(BJ)": 8.44, "CCSD(T)": 8.4}, {"member": "PtCl2(CO)2", "ωB97M-V": 9.71, "PBE0-D3(BJ)": 9.65, "r²SCAN-D4": 9.64, "B2GP-PLYP-D3(BJ)": 9.71, "CCSD(T)": 9.75}], "agreement": {"margin": 0.05, "all methods": {"on_each_member's_sign": {"agree": 3, "disagree": 0}, "on_each_pair's_order": {"agree": 3, "disagree": 0}}, "PBE0-D3(BJ) against ωB97M-V": {"on_each_member's_sign": {"agree": 3, "disagree": 0}, "on_each_pair's_order": {"agree": 3, "disagree": 0}, "mean_difference": 0.0867, "mean_absolute_difference_as_percent_of_the_mean_size": 1.4, "mean_absolute_difference_in_changes_between_members_as_percent_of_their_mean_size": 28.1}, "r²SCAN-D4 against ωB97M-V": {"on_each_member's_sign": {"agree": 3, "disagree": 0}, "on_each_pair's_order": {"agree": 3, "disagree": 0}, "mean_difference": 0.2, "mean_absolute_difference_as_percent_of_the_mean_size": 2.8, "mean_absolute_difference_in_changes_between_members_as_percent_of_their_mean_size": 51.6}, "B2GP-PLYP-D3(BJ) against ωB97M-V": {"on_each_member's_sign": {"agree": 3, "disagree": 0}, "on_each_pair's_order": {"agree": 3, "disagree": 0}, "mean_difference": 0.157, "mean_absolute_difference_as_percent_of_the_mean_size": 1.8, "mean_absolute_difference_in_changes_between_members_as_percent_of_their_mean_size": 35.9}, "CCSD(T) against ωB97M-V": {"on_each_member's_sign": {"agree": 3, "disagree": 0}, "on_each_pair's_order": {"agree": 3, "disagree": 0}, "mean_difference": 0.13, "mean_absolute_difference_as_percent_of_the_mean_size": 1.7, "mean_absolute_difference_in_changes_between_members_as_percent_of_their_mean_size": 32.0}}}, {"quantity": "the adiabatic electron affinity, in eV", "methods_and_checks": ["Single points in PySCF, in a triple-zeta basis with diffuse functions (quadruple zeta for CCSD(T)), on ωB97X-D3(BJ) structures, with a shared spin–orbit shift and, unless the value is vertical, zero-point energy. A member may never have been made. Each ion has the lowest form that any start reached. Other isomers weren't searched for, and may lie lower. The check that follows covers only the members that are marked as within it. On 36 measured adiabatic electron affinities of transition metals' compounds (mostly oxides and carbonyls, with only two halides), ωB97M-V is off by a mean of 0.20 eV (9.8%), which passes the limit of 12% that was set beforehand, as do its trends."], "members": [{"member": "Pt(CO)2", "ωB97M-V": 0.83, "PBE0-D3(BJ)": 1.06, "r²SCAN-D4": 1.19, "B2GP-PLYP-D3(BJ)": 0.88, "CCSD(T)": 0.85}, {"member": "PtCl(CO)2", "ωB97M-V": 2.99, "PBE0-D3(BJ)": 3.06, "r²SCAN-D4": 3.14, "B2GP-PLYP-D3(BJ)": 3.29, "CCSD(T)": 3.14}, {"member": "PtCl2(CO)2", "ωB97M-V": 1.79, "PBE0-D3(BJ)": 1.89, "r²SCAN-D4": 1.98, "B2GP-PLYP-D3(BJ)": 1.81, "CCSD(T)": 1.78}], "agreement": {"margin": 0.05, "all methods": {"on_each_member's_sign": {"agree": 3, "disagree": 0}, "on_each_pair's_order": {"agree": 3, "disagree": 0}}, "PBE0-D3(BJ) against ωB97M-V": {"on_each_member's_sign": {"agree": 3, "disagree": 0}, "on_each_pair's_order": {"agree": 3, "disagree": 0}, "mean_difference": 0.133, "mean_absolute_difference_as_percent_of_the_mean_size": 7.1, "mean_absolute_difference_in_changes_between_members_as_percent_of_their_mean_size": 7.4}, "r²SCAN-D4 against ωB97M-V": {"on_each_member's_sign": {"agree": 3, "disagree": 0}, "on_each_pair's_order": {"agree": 3, "disagree": 0}, "mean_difference": 0.233, "mean_absolute_difference_as_percent_of_the_mean_size": 12.5, "mean_absolute_difference_in_changes_between_members_as_percent_of_their_mean_size": 9.7}, "B2GP-PLYP-D3(BJ) against ωB97M-V": {"on_each_member's_sign": {"agree": 3, "disagree": 0}, "on_each_pair's_order": {"agree": 3, "disagree": 0}, "mean_difference": 0.123, "mean_absolute_difference_as_percent_of_the_mean_size": 6.6, "mean_absolute_difference_in_changes_between_members_as_percent_of_their_mean_size": 13.0}, "CCSD(T) against ωB97M-V": {"on_each_member's_sign": {"agree": 3, "disagree": 0}, "on_each_pair's_order": {"agree": 3, "disagree": 0}, "mean_difference": 0.0533, "mean_absolute_difference_as_percent_of_the_mean_size": 3.2, "mean_absolute_difference_in_changes_between_members_as_percent_of_their_mean_size": 7.4}}}, {"quantity": "the peak of the total cross section for ionisation by electrons, in Å²", "methods_and_checks": ["The binary-encounter-Bethe (BEB) model, on PySCF's Hartree–Fock orbitals with its threshold moved to DFT's ionisation energy, or on G₀W₀'s levels from ωB97X-D3(BJ). Both have core potentials beyond Ne. On 1 measured peak cross section of a transition metal's compound, BEB on Hartree–Fock's levels is off by 0.30 Å² (2.0%), but that is too few to judge."], "members": [{"member": "Pt(CO)2", "BEB on Hartree–Fock's levels": 11.3, "BEB on G₀W₀'s levels": 13.3}, {"member": "PtCl(CO)2", "BEB on Hartree–Fock's levels": 13.2, "BEB on G₀W₀'s levels": 15.6}, {"member": "PtCl2(CO)2", "BEB on Hartree–Fock's levels": 15.8, "BEB on G₀W₀'s levels": 18.6}], "agreement": {"BEB on G₀W₀'s levels against BEB on Hartree–Fock's levels": {"on_each_member's_sign": {"agree": 3, "disagree": 0}, "on_each_pair's_order": {"agree": 3, "disagree": 0}, "mean_difference": 2.4, "mean_absolute_difference_as_percent_of_the_mean_size": 17.9, "mean_absolute_difference_in_changes_between_members_as_percent_of_their_mean_size": 17.8}}}, {"quantity": "the mean static electronic polarisability, in Å³", "methods_and_checks": ["ωB97M-V without its VV10 term, in PySCF, with all electrons in x2c-TZVPPall and diffuse functions. The polarisability is the electronic part alone, from the dipole in small static fields. The check that follows covers only the members that are marked as within it. On 16 measured polarisabilities (of hydrides, halides, three metallocenes and OsO4), ωB97M-V is off by a mean of 0.31 Å³ (3.6%), which passes the limit of 6% that was set beforehand, as do its trends."], "members": [{"member": "Pt(CO)2", "ωB97M-V": 10.4}, {"member": "PtCl(CO)2", "ωB97M-V": 12.0}, {"member": "PtCl2(CO)2", "ωB97M-V": 13.9}]}]}